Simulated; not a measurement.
{"formula": "Hg2RuBr8", "space_group": "P-1", "property": "refractive index and optical absorption", "method": {"name": "r²SCAN+rVV10 by independent particles, moved to HSE06's gap, without excitons, local fields, phonons or spin–orbit coupling", "program": "dft", "known_error": "We have no test on magnets, and in our tests on 54 other crystals with direct gaps over 1.2 eV, it missed the refractive index measured below the gap by 3% on average."}, "notes": ["Spin–orbit coupling, which is left out, may change the gap and this spectrum.", "The onsets share the error of HSE06's gap. In our one test on a magnet of a 4d or 5d metal HSE06's gap was about 2 eV wider than the measured one, and in 44 magnetic insulators of 3d metals it missed by 0.7 eV on average.", "The remaining notes are on the crystal's structure and ground state.", "Without a U, the gap in r²SCAN+rVV10 of a compound with moments on an open d shell can be several times too narrow.", "The magnetic orders were compared without spin–orbit coupling, which is strong on Ru, and can change which is lowest.", "r²SCAN+rVV10 can choose the wrong magnetic order, or give one to a crystal that really has none."], "caution": "Some of these results are doubtful; see the notes after them.", "structure": {"cell": {"a": 6.757, "b": 7.156, "c": 7.399, "alpha": 113.19, "beta": 90.44, "gamma": 90.16}, "sites": [["Hg", "2i", 0.476, 0.7268, 0.7218], ["Ru", "1a", 0, 0, 0], ["Br", "2i", 0.1412, 0.6529, 0.8947], ["Br", "2i", 0.1565, 0.0971, 0.3268], ["Br", "2i", 0.2977, 0.1144, 0.8721], ["Br", "2i", 0.3519, 0.6298, 0.3436]], "relaxed_in": "r²SCAN+rVV10", "starting_structure": "a calculated one from the Alexandria database"}, "values": {"refractive_index_at_long_wavelengths": 2.58, "electronic_permittivity": 6.68, "refractive_index_at_589_nm": 2.04, "refractive_index_at_589_nm_by_polarisation": {"at 45° from a": 1.39, "at 47° from a": 2.16, "at 55° from c": 2.58}, "birefringence_at_long_wavelengths": 0.367, "birefringence_at_589_nm": 1.196, "abbe_number": null, "onset_of_direct_absorption_at_1_per_μm_eV": 1.3, "onset_above_band_gap_eV": 0.01, "onset_of_direct_absorption_at_10_per_μm_eV": 1.43, "direct_absorption_at_589_nm_per_μm": 18, "efficiency_of_an_ideal_solar_cell_0.5_μm_thick_by_direct_absorption_percent": 32.7}, "ground_state": {"method": "r²SCAN+rVV10", "program": "dft", "energy_above_hull_meV_per_atom": 19, "magnetic_order": "antiferromagnetic"}, "notes_on_the_results": {"notes": ["Every transition is moved up by 0.88 eV, which makes the least direct gap 1.30 eV, as in HSE06. That is also its band gap, to within 0.02 eV.", "The transition across r²SCAN+rVV10's least direct gap is weak: its Kane energy 2|p|²/m is 0.08 eV, as a mean over polarisations. The first transition at that point whose mean Kane energy is 1 eV or more lies 3.05 eV higher.", "Some polarisation reaches 1 per μm at 1.30 eV, and at 1.43 eV all of them do, a spread of 0.13 eV. The first polarisation lies at 8° from a and the last at 13° from b, 85° apart.", "Up to 8 eV, the mean ε₂, smoothed by 0.1 eV, has peaks of 6.1 at 1.9 eV, 6.0 at 4.3 eV and 5.3 at 5.7 eV.", "Light of 589 nm lies above the direct gap, so the index there is the real part of a complex one, which we haven't tested and which can change fast with the wavelength. The mean index doesn't rise from 656 nm to 486, where it is 2.65 and 2.02, so it has no Abbe number.", "The mean indices, the absorption, its onsets and the efficiency are from n and k averaged over the three principal polarisations, whose permittivities are the eigenvalues of the complex tensor. The electronic permittivity is the mean of those eigenvalues in the static limit, and so needn't be the mean index squared. At 589 nm the three polarisations have indices of 1.41, 2.19 and 2.54, and coefficients 4πk/λ of 32, 11 and 12 per μm. The principal polarisations aren't all linear here, so their indices differ from those of linear ones, which give the birefringence. The onsets that are given for single polarisations are for linear ones, which needn't be these. Where the polarisations differ much, a real film or powder can be far from their mean, depending on its grains' size and orientation. Strong transitions at lower photon energies push at least one polarisation's ε₁ near or below zero there. Local fields and those transitions' lifetimes would move and weaken that resonance, so the values at this wavelength are only rough.", "Sunlight (AM1.5G) offers 36.0 mA/cm² above the band gap of 1.29 eV, of which a film 500 nm thick on a mirror, with no reflection at its front, absorbs 35.7. With only the radiative loss of a perfect absorber with that gap, a film's efficiency would be 32.7%. That is as uncertain as the absorption near the edge.", "The shift exceeds the gap that it corrects, so the strength of the absorption near the edge is uncertain. Where that absorption is strong, the index is uncertain too, even at long wavelengths. In a magnet one shift for all transitions is crude, and those within an ion's own shell, which colour many such crystals, are missing. Local fields would lower the index and the absorption most for light polarised perpendicular to its layers. In our tests on four layered semiconductors, that index less the one within the layers was 0.2 to 0.6 too high, so a large birefringence may be half the real one, and a small one many times too small or of the wrong sign. If p, d or f levels of Hg form a band edge, spin–orbit coupling mixes them, which can brighten a weak or forbidden transition, though not one that parity forbids, and can shrink the spread between polarisations.", "The remaining notes are on the crystal's structure and ground state.", "The crystal's relaxation began in space group C2/m with 11 atoms in the primitive cell, and didn't keep that symmetry."]}, "run_times": {"this_property": ["HSE06 single point with band energies (22 atoms, 12 k-points, bands at 10 k-points, spin-polarised): 77 s on 32 vCPUs (Intel Xeon).", "r²SCAN+rVV10 single point with independent-particle optics (22 atoms, 60 k-points, 30-point k-mesh for the optics, 237 bands, k·p interpolation between the k-points, spin-polarised): 2.8 min on 16 vCPUs (Intel Xeon).", "r²SCAN+rVV10 single point with independent-particle optics (22 atoms, 60 k-points, 1 k-point for the optics, 39 empty bands, spin-polarised): 81 s on 16 vCPUs (Intel Xeon).", "Together these used 1.8 vCPU-hours."]}}